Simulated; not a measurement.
{"material": "amorphous Ga₅₀Sn₅₀ oxide", "family": "amorphous oxide semiconductors", "design": {"base": "Sn", "second": "Ga", "second_percent": 50, "third": null, "third_percent": 0, "fourth": null, "fourth_percent": 0}, "nominal_atomic_percent": {"Ga": 18.18, "O": 63.64, "Sn": 18.18}, "method": "One cell of this glass, which learned potentials quenched from the melt and DFT then relaxed. One cell's values scatter about the glass's. Springs kept the hot anions from pairing. So fast a quench leaves more disorder than a real glass has, and the composition may really crystallise or unmix. VASP then calculated the cells in r²SCAN+rVV10 at one k-point, without spin. A cell counts as relaxed if no force is over 0.15 eV/Å. A learned potential proposes how the ions follow a strain or a field, and directions in which it slides are pinned. That can leave one cell's modulus a fifth too high. The moduli are Voigt's averages, an upper bound. Neighbours are counted within 1.32 times the cation's usual distance to its three nearest anions, and their means are over the cations. The mean bond length averages each kind of bond's median. The formation energy is from the elements' crystals and molecules, whose runs had their own cutoff and k-meshes, with no correction. The electrons' responses are plain r²SCAN's. The spectrum is of independent electrons on a finer mesh, with the empty bands raised by HSE06's shift. Tauc's line is fitted where α is 30,000 to 200,000 per cm, and no gap is given where it ends well below the cells' lowest transitions. The index is at 633 nm, from ε∞ in a finite field, with that spectrum's dispersion.", "check_against_measurements": {"summary": "Against measurements on dense films and bulk glasses of oxides and oxynitrides, this method's mean error, and its root-mean-square error in a change, were: density 1% low and 5% (45 cases); Young's modulus 18% low and 21% (29 cases); index 1% high and 3% (34 cases); dielectric constant κ 3% low and 37% (76 cases); Tauc gap 13% low and 23% (31 cases, and 1 with no value). Over amorphous materials of all sorts, they were 1% high and 2% for 50 bond lengths, and 1% high and 13% for 53 coordination numbers. No formation energy or thermal conductivity was compared.", "properties": {"density": {"bar": "met", "least_change_taken_as_resolved": "12%"}, "Young's modulus": {"bar": "missed, with an error in a change of 21% (23% among films), against a bar of 11% and 64% for predicting no change", "least_change_taken_as_resolved": "26%"}, "refractive index": {"bar": "missed, with an error in a change of 4.1% among films, against a bar of 3.5% and 19% for predicting no change", "least_change_taken_as_resolved": "7%"}, "dielectric constant κ": {"bar": "missed, with an error in a change of 37% (45% among films), against a bar of 15% and 90% for predicting no change", "least_change_taken_as_resolved": "57%"}, "mean bond length": {"bar": "missed, with an error in a change of 2.7% among films, against a bar of 2% and 22% for predicting no change", "least_change_taken_as_resolved": "4%"}, "mean coordination number": {"bar": "missed, with an error in a change of 13% (15% among films), against a bar of 10% and 69% for predicting no change", "least_change_taken_as_resolved": "17%"}}}, "atoms_in_the_cell": {"Ga": 18, "O": 63, "Sn": 18}, "density_g_per_cm3": 6.064, "youngs_modulus_gpa": 122.142, "mean_coordination": 5.361, "mean_bond_length_angstrom": 1.997, "formation_energy_ev_per_atom": -1.839, "bulk_modulus_gpa": 107.274, "shear_modulus_gpa": 46.611, "failures": [], "structure_from_the_learned_potential": {"cubic_cell_side_angstrom": 10.65, "positions_angstrom": {"Ga": [[9.616, 9.848, 4.329], [1.751, 0.003, 2.654], [1.231, 10.145, 7.038], [1.823, 4.732, 5.856], [6.73, 6.538, 9.061], [10.053, 2.238, 2.99], [4.434, 9.099, 10.066], [0.292, 4.847, 1.256], [7.755, 4.297, 6.799], [5.853, 6.99, 1.161], [0.863, 6.736, 9.11], [4.8, 7.893, 3.999], [6.934, 9.134, 2.705], [10.216, 2.657, 5.98], [0.508, 3.851, 8.782], [6.917, 2.033, 2.497], [1.36, 9.609, 10.471], [9.99, 6.693, 5.958]], "O": [[4.032, 3.542, 4.087], [8.444, 2.61, 6.735], [6.597, 2.766, 10.466], [8.171, 0.699, 9.635], [5.941, 2.466, 7.575], [8.881, 9.377, 2.569], [0.218, 8.179, 10.067], [0.043, 0.514, 3.156], [2.786, 1.302, 3.437], [7.56, 4.828, 8.501], [0.646, 3.042, 1.869], [3.209, 6.86, 3.713], [2.865, 8.368, 0.219], [9.975, 9.93, 7.93], [6.418, 10.588, 7.369], [10.498, 0.231, 0.157], [0.337, 1.385, 7.044], [6.079, 3.708, 2.17], [1.65, 3.256, 4.726], [5.165, 8.436, 2.208], [7.446, 7.307, 2.081], [6.504, 5.408, 0.081], [0.278, 6.75, 1.723], [2.881, 0.303, 6.517], [3.086, 3.023, 6.918], [4.322, 5.922, 1.269], [5.113, 5.879, 8.356], [4.093, 3.347, 9.43], [3.592, 2.752, 1.156], [0.36, 4.218, 6.982], [0.602, 9.607, 5.261], [9.037, 8.112, 5.173], [7.445, 7.747, 7.707], [10.287, 7.051, 7.738], [4.172, 8.977, 8.256], [5.835, 7.928, 10.194], [9.673, 3.259, 4.392], [6.754, 0.249, 1.877], [0.905, 6.307, 5.105], [8.46, 0.47, 4.898], [4.696, 0.401, 9.978], [3.41, 5.497, 6.351], [9.538, 2.995, 9.285], [9.07, 4.904, 1.227], [2.042, 5.081, 1.928], [1.317, 2.392, 9.499], [2.33, 0.227, 0.886], [1.682, 8.796, 2.777], [1.736, 10.565, 8.925], [8.439, 8.989, 0.027], [0.416, 5.166, 10.018], [6.867, 2.629, 4.259], [6.035, 4.478, 6.092], [5.131, 7.794, 6.192], [6.052, 6.356, 4.145], [8.647, 2.013, 1.772], [2.126, 8.262, 6.79], [2.537, 6.247, 8.905], [8.576, 6.675, 9.874], [6.462, 8.959, 4.484], [5.108, 0.908, 5.301], [3.673, 9.257, 4.672], [8.395, 5.723, 5.819]], "Sn": [[3.275, 1.88, 5.318], [9.14, 7.32, 1.073], [4.614, 4.085, 7.546], [9.077, 8.387, 8.78], [7.158, 7.43, 5.658], [1.93, 8.141, 4.763], [6.347, 1.232, 9.074], [5.806, 4.388, 4.091], [10.275, 1.056, 8.961], [7.025, 1.354, 5.892], [2.984, 1.606, 10.165], [8.157, 4.137, 10.292], [2.461, 3.281, 2.776], [3.664, 7.12, 7.559], [4.636, 9.864, 6.416], [8.669, 0.106, 0.963], [4.977, 4.102, 0.464], [2.548, 7.05, 1.799]]}}, "structure_relaxed_by_dft": {"cubic_cell_side_angstrom": 10.641, "positions_angstrom": {"Ga": [[9.622, 9.835, 4.324], [1.752, 10.632, 2.655], [1.243, 10.139, 7.049], [1.838, 4.712, 5.852], [6.733, 6.533, 9.061], [10.022, 2.242, 2.988], [4.432, 9.097, 10.07], [0.281, 4.832, 1.27], [7.752, 4.28, 6.799], [5.841, 6.977, 1.16], [0.874, 6.732, 9.107], [4.798, 7.884, 3.999], [6.927, 9.134, 2.702], [10.229, 2.674, 5.954], [0.51, 3.865, 8.776], [6.893, 2.035, 2.468], [1.364, 9.605, 10.466], [9.988, 6.67, 5.952]], "O": [[4.004, 3.554, 4.101], [8.446, 2.587, 6.728], [6.572, 2.752, 10.463], [8.172, 0.711, 9.612], [5.934, 2.467, 7.559], [8.891, 9.361, 2.55], [0.219, 8.175, 10.064], [0.039, 0.515, 3.157], [2.791, 1.288, 3.438], [7.555, 4.816, 8.505], [0.642, 3.016, 1.857], [3.21, 6.847, 3.713], [2.858, 8.35, 0.22], [10.008, 9.922, 7.94], [6.43, 10.579, 7.356], [10.495, 0.238, 0.143], [0.347, 1.388, 7.031], [6.034, 3.706, 2.16], [1.616, 3.22, 4.73], [5.147, 8.441, 2.202], [7.439, 7.304, 2.08], [6.487, 5.397, 0.093], [0.274, 6.743, 1.73], [2.9, 0.309, 6.54], [3.07, 3.043, 6.896], [4.288, 5.925, 1.246], [5.113, 5.872, 8.358], [4.082, 3.335, 9.405], [3.562, 2.751, 1.143], [0.346, 4.238, 6.971], [0.62, 9.608, 5.261], [9.04, 8.111, 5.169], [7.443, 7.749, 7.698], [10.282, 7.044, 7.736], [4.187, 8.968, 8.25], [5.842, 7.925, 10.186], [9.637, 3.291, 4.376], [6.751, 0.243, 1.861], [0.915, 6.292, 5.092], [8.447, 0.471, 4.861], [4.699, 0.404, 9.962], [3.416, 5.508, 6.342], [9.522, 3.008, 9.279], [9.044, 4.887, 1.251], [2.032, 5.068, 1.967], [1.305, 2.396, 9.494], [2.344, 0.226, 0.895], [1.672, 8.772, 2.782], [1.792, 10.563, 8.933], [8.423, 8.993, 0.012], [0.419, 5.169, 10.032], [6.852, 2.628, 4.241], [6.027, 4.474, 6.082], [5.136, 7.775, 6.186], [6.059, 6.35, 4.129], [8.631, 2.024, 1.743], [2.123, 8.25, 6.805], [2.545, 6.207, 8.897], [8.575, 6.669, 9.878], [6.463, 8.964, 4.49], [5.106, 0.906, 5.287], [3.663, 9.248, 4.682], [8.386, 5.716, 5.819]], "Sn": [[3.269, 1.864, 5.318], [9.136, 7.335, 1.078], [4.61, 4.089, 7.534], [9.076, 8.38, 8.768], [7.159, 7.421, 5.653], [1.932, 8.125, 4.773], [6.345, 1.234, 9.054], [5.792, 4.382, 4.083], [10.251, 1.082, 8.944], [7.022, 1.353, 5.868], [2.973, 1.591, 10.139], [8.138, 4.123, 10.302], [2.447, 3.26, 2.778], [3.671, 7.114, 7.566], [4.647, 9.85, 6.413], [8.671, 0.112, 0.954], [4.942, 4.104, 0.452], [2.533, 7.037, 1.801]]}}, "run_times": ["melt and quench on the learned potential PET-MAD-S 1.6 (with VASP's single points, to correct its pressure), 6 runs (99 atoms): 3,207 to 5,230 s each on 16 vCPUs (AMD EPYC, Intel Xeon).", "r²SCAN+rVV10 relaxation in VASP, 6 runs (99 atoms): 564 to 1,114 s each on 16 vCPUs (AMD EPYC, Intel Xeon).", "r²SCAN response to a field in VASP, 4 runs (99 atoms): 1,445 to 2,842 s each on 16 vCPUs (AMD EPYC, Intel Xeon).", "r²SCAN+rVV10 force constants in VASP, 4 runs (99 atoms): 1,312 to 8,854 s each on 16 vCPUs (AMD EPYC, Intel Xeon).", "r²SCAN+rVV10 elastic constants in VASP, 6 runs (99 atoms): 2,142 to 3,787 s each on 16 vCPUs (AMD EPYC, Intel Xeon).", "HSE06 levels in VASP, 4 runs (99 atoms): 370 to 386 s each on 16 vCPUs (AMD EPYC).", "r²SCAN optical spectrum in VASP, 4 runs (99 atoms): 1,282 to 2,726 s each on 16 vCPUs (AMD EPYC)."]}